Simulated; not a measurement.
{"formula": "Ni7InAs2", "space_group": "I4/mmm", "property": "relaxed structure and formation energy", "method": {"name": "r²SCAN", "program": "dft", "known_error": "On compounds other than oxides and halides in our tests, it missed measured formation enthalpies by 0.06 eV per atom and volumes by 1.6% on average. Its competing phases and elements may have used any of our builds. Put on one zero, their energies agreed within 0.13 meV per atom in nine of ten, but about one magnetic run in fifty ended in another state."}, "notes": ["A learned potential took the relaxation's first steps, and DFT finished it. No distortion of lower symmetry was looked for, except any that an order of spins or orbitals brings, so the crystal may be unstable against one.", "The hull is built from a list of measured and predicted phases of these elements, in the same method. Most of those were relaxed by a learned potential and then loosely by DFT, which in a few left the potential's cell as it was.", "In our tests the cohesive energies of 22 transition metals missed by 0.4 eV per atom on average, and a compound carries its elements' errors in proportion.", "The states at the Fermi level are averaged over about 0.1 eV.", "A label such as Ni1 counts that element's sites, in the structure's order.", "Our list of phases has no other structure of this formula, so none was compared."], "values": {"formation_energy_eV_per_atom": -0.174, "energy_above_hull_meV_per_atom": 23, "cohesive_energy_eV_per_atom": 4.24, "band_gap_eV": 0.0, "states_at_fermi_level_per_eV_per_atom": 0.53, "unenhanced_sommerfeld_coefficient_mJ_per_K2_per_mol_of_atoms": 1.24, "density_g_per_cm3": 8.66, "volume_Å3_per_atom": 12.95, "magnetic_order": "none", "dimensions_of_bonding": 3, "is_polar": false, "nearest_neighbours_Å": {"Ni–As": 2.3, "Ni–In": 2.63, "Ni–Ni": 2.63}, "neighbours": {"Ni1": "8 Ni at 2.63 Å and 4 In at 2.64 Å [cuboctahedron]", "Ni2": "4 As at 2.36 Å and 6 Ni (4 at 2.64 and 2 at 2.78 Å) [NiAs₄ tetrahedron, angles 105 to 112°]", "Ni3": "2 As at 2.30 Å (108° apart), 7 Ni (2 at 2.63, 4 at 2.64 and 1 at 2.78 Å) and 2 In at 2.63 Å", "In": "12 Ni (8 at 2.63 and 4 at 2.64 Å) [cuboctahedron]", "As": "8 Ni (4 at 2.30 and 4 at 2.36 Å) [AsNi₈ cube]"}, "shortest_distances_of_other_pairs_Å": {"In–In": 3.74}, "lowest_mixture_of_other_formulas": [{"formula": "Ni12As5", "space_group": "I4/m", "share_of_atoms": 0.68, "formation_energy_eV_per_atom": -0.224, "structure_is_by_analogy": true}, {"formula": "NiIn", "space_group": "P6/mmm", "share_of_atoms": 0.2, "formation_energy_eV_per_atom": -0.222, "structure_is_from": "the Materials Project"}, {"formula": "Ni", "share_of_atoms": 0.12}], "energy_above_that_mixture_meV_per_atom": 23}, "structure": {"cell": {"a": 3.738, "c": 18.533}, "sites": [["Ni", "2a", 0, 0, 0], ["Ni", "4d", 0, 0.5, 0.25], ["Ni", "8g", 0, 0.5, 0.0999], ["In", "2b", 0, 0, 0.5], ["As", "4e", 0, 0, 0.1726]], "relaxed_in": "r²SCAN", "before_relaxation": {"source": "a calculated one from the Alexandria database", "space_group": "I4/mmm", "cell": {"a": 3.793, "c": 18.624}, "sites": [["Ni", "2a", 0, 0, 0], ["Ni", "4d", 0, 0.5, 0.25], ["Ni", "8g", 0, 0.5, 0.1004], ["In", "2b", 0, 0, 0.5], ["As", "4e", 0, 0, 0.173]]}}, "notes_on_the_results": {"notes": ["Through its 4 As, Ni2 shares edges with 6 Ni, and corners with 16 Ni (Ni–As–Ni 105 to 178°). Through its 2 As, Ni3 shares an edge with 1 Ni, and corners with 12 Ni (Ni–As–Ni 70 to 178°). That count leaves out In.", "The formation energy is relative to ferromagnetic fcc Ni, tetragonal In and black As (not its usual form).", "The relaxed crystal is itself among the listed phases, one from Alexandria.", "No lower state came from starting with parallel or opposed spins. The first, coarse run had moments, which died in the relaxation."]}, "run_times": {"relaxation_and_ground_state": ["The learned potential PET-OMat, first guess at the structure, which DFT may not use (10 atoms): 14 s on 4 vCPUs (Intel Xeon).", "r²SCAN single point, 11 runs: from 6 s (10 atoms, 256 k-points, light settings) to 69 s (20 atoms, 196 k-points, spin-polarised, light settings) on 4 vCPUs, summing to 4.8 min.", "r²SCAN relaxation, 2 runs (10 atoms, 288 k-points, spin-polarised, 6 steps): 29 to 51 s each on 4 vCPUs.", "r²SCAN single point with band energies (10 atoms, 512 k-points, bands at 157 k-points): 18 s on 4 vCPUs (Intel Xeon 6975P-C).", "Together these used 27 vCPU-minutes."]}}